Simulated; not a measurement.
{"formula": "ScPdCuAl", "space_group": "F-43m", "property": "optical response and colour of a metal", "method": {"name": "r²SCAN", "program": "dft", "known_error": "In our tests on 21 metals, its reflectance near 633 nm missed the measured one by 4 percentage points in the median, but by 19 to 28 in copper, TiN and AuAl₂, and in an earlier test by 38 in VN."}, "notes": ["The spectrum is that of independent particles, without local fields or spin–orbit coupling. The free electrons' damping isn't calculated, but taken as 0.1 eV. The transitions between bands are smeared by 0.1 eV, and their lifetimes, which would smooth peaks and dips, are left out.", "A reflectance is a flat surface's at normal incidence, and the colour is that of its mirror reflection in daylight. They and ε are means over polarisations. The film is free-standing and has that mean ε, and the sunlight is AM1.5G. The sphere is far smaller than the wavelength, and a value for a range is a mean over photon energy. The dip is the lowest clear local minimum from 390 to 750 nm, and its place is only rough.", "r²SCAN puts the filled d bands of Cu too high, so any transitions from them begin too low, in a true metal by some tenths of an eV.", "The lowest plasmon is taken as the first energy at which ε₁ rises through zero with an ε₂ under 2, or under 5 if that zero is sharp. The strongest peak of energy loss can lie far higher. Over 8 eV ε₁ often grazes zero, so the plasmon can be many eV wide, and another zero could have counted. Its energy hasn't been tested against measurement."], "values": {"unscreened_plasma_energy_of_free_electrons_eV": 5.24, "lowest_plasmon_eV": 14.48, "interband_onset_eV": null, "reflectance_percent": {"450 nm": 31, "550 nm": 45, "633 nm": 67, "650 nm": 68}, "permittivity_at_633_nm": {"ε1": -8.7, "ε2": 8.2}, "dip_in_reflectance": {"wavelength_nm": 400, "reflectance_percent": 29}, "interband_ε2": {"0.5 eV": 71, "0.75 eV": 33, "1 eV": 20, "1.25 eV": 34, "1.5 eV": 19, "2 eV": 7.1, "3 eV": 7.1, "5 eV": 8.1}, "plasmonic_quality_−ε1/ε2_at_633_nm": 1.1, "colour_CIELAB": {"L*": 75, "a*": 13, "b*": 20, "C*": 24}, "sunlight_absorbed_by_an_opaque_piece_percent": 39, "daylight_through_a_10_nm_film_percent": 52, "absorption_of_a_small_sphere_in_water_um2_per_um3": {"400 to 700 nm": 27, "700 to 1350 nm": 5.0}, "mean_interband_ε2_from_800_to_2500_nm": 33}, "structure": {"cell": {"a": 6.267}, "sites": [["Sc", "4a", 0, 0, 0], ["Pd", "4c", 0.25, 0.25, 0.25], ["Cu", "4d", 0.75, 0.75, 0.75], ["Al", "4b", 0.5, 0.5, 0.5]], "relaxed_in": "r²SCAN", "starting_structure": "a calculated one from the Open Quantum Materials Database"}, "ground_state": {"method": "r²SCAN", "program": "dft", "energy_above_hull_meV_per_atom": 21, "magnetic_order": "none"}, "notes_on_the_results": {"notes": ["The mean ε₁ first rises through zero at 2.44 eV, but with an ε₂ of 6.3 that is too damped to count as a plasmon. The lowest zero that is sharp, or has little loss, is the plasmon at 14.48 eV.", "Up to 8 eV, the mean ε₂ of the transitions between bands has local peaks of 36 at 1.2 eV, 12 at 4.0 eV and 10 at 5.5 eV. It is already over 1 at 0.3 eV, the lowest energy that is looked at, so no onset is given. A clear window, in which it stays under 1 just above the plasmon, is looked for only where the plasmon lies under 5 eV.", "Between 0.5 and 5 eV, a small sphere of it in water absorbs with its most prominent peak at 2.21 eV, where its cross-section for each volume is 39 μm² per μm³ and ε is −3.1 + 6.0i. By 5 eV that cross-section has risen further, to 57. The sphere's plasmon needs ε₁ near −3.5 and a small ε₂."]}, "run_times": {"this_property": ["r²SCAN single point with independent-particle optics (4 atoms, 1,024 k-points, 57 bands, k·p interpolation between the k-points): 23 s on 4 vCPUs (AMD EPYC)."]}}